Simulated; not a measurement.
{"material": "amorphous SiO₂/largely crystalline HfO₂ with an oxide layer of Li", "family": "dipole layers between amorphous silica and largely crystalline hafnia", "design": {"dopant": "Li", "codopant": null, "share": 50}, "added_cations_1e14_per_cm2": {"Li": 7.26}, "method": "Learned potentials made this structure. NEP89 quenched the two films, and PET-MAD relaxed them, and then, with every mass set to 25 u, melted the middle of the stack at 5000 K, held it at 3200 K for 4.5 ps, cooled it to 1400 K in 9 ps and then to 100 K, and relaxed it. r²SCAN at 500 eV (PAW, Γ point, dipole correction) then relaxed it for up to 12 steps, towards 0.12 eV/Å. Atoms tagged 0 stayed where the potentials put them, and those tagged 2 moved as one body. The undoped stacks' and crystalline oxides' values were calculated beforehand in the DFT code, with the same PAW files. A threshold shift is the vacuum step of a blank, which is the same stack with a layer of HfO₂, less this stack's.", "check_against_measurements": "This method missed its check: for six elements, differences between mean shifts were 0.32 V off, where 0.25 was allowed and predicting no change gives 0.44. That supports a large change's direction, and not its size. The other quantities are unchecked. No measured shift was compared for Li.", "limits": "There is no silicon channel, gate metal or fixed charge, and the layer was put at the interface by hand. The potentials have no explicit long-range electrostatics. PET-MAD's energies favour large dipoles more than r²SCAN's do, so it probably exaggerates differences between layers. The slab's free faces can set its gap. The melt's height is fixed by an assumed volume for each oxide, which the added thickness mostly repeats.", "note": "This is one small glass. Its step scatters from glass to glass by 0.6 to 1.2 V, depending on the layer, so only the mean of many is a prediction. A state's shares are as the DFT code divides it among the atoms, and another division would give other shares.", "zero_of_the_shifts": "The blank only adds HfO₂ to HfO₂, which should shift nothing, yet its vacuum step lies 0.26 ± 0.05 V from that of the stack with no layer, for an unknown cause. So the zero of these shifts is unsure by about that much, and those from the blank were mostly more negative than the measured ones.", "threshold_shift_of_all_cells_V": {"mean": -0.852, "standard_error": 0.079, "cells": 126, "mean_from_the_stack_with_no_layer": -0.586}, "r2SCAN": {"vacuum_step_hafnia_less_silica_eV": -0.745, "slab_gap_eV": 4.046, "highest_filled_state_shares": {"O": 0.93, "Si": 0.05, "Hf": 0.0, "Li": 0.02}, "lowest_empty_state_shares": {"O": 0.4, "Si": 0.0, "Hf": 0.59, "Li": 0.0}, "threshold_shift_V": -0.775, "largest_force_left_eV_per_angstrom": 0.117, "dopants": {"Li": {"effective_coordination_number": 3.09, "oxygen_bond_angstrom": 1.93, "share_of_its_oxygens_on_Si": 0.43, "share_of_its_oxygens_on_Hf": 0.78}}, "Si_O_Si_bridges": 43, "oxygens_on_one_Si": 10, "O_O_bonds": 0}, "structure_from_the_learned_potentials": {"cell_angstrom": [10.5, 10.5, 27.0], "elements": "O Si O Si O O O Si O O Si Si O O Si Si O Si O Si O O O O O O Si O O Si Si O Si O O O O O O O O O Si O Si Si Si Si O O O O O O O O Si Si O O O O Si Si O O Si O O O O Si O O Hf O Hf O O O O O O O Hf Hf O Hf O O O O O O O O O O O Hf O Hf O O O Hf Hf O Hf O Hf O O O O Hf O O O O O Hf Hf Hf O Hf O Hf O O O O O Hf Hf O Hf Hf Hf O Hf O Hf O Li O O Li Li Li Li Li O O Li Li", "tags": "100110101110011100010110001110011100100000011001011110001000101100111110121121111111111222122111222222212111222122212121222111112221211222211122111111111111", "positions_angstrom": [[5.595, 1.102, 11.801], [8.084, 5.656, 6.438], [2.458, 1.23, 7.634], [8.971, 3.247, 11.023], [4.133, 6.318, 9.819], [4.621, 7.228, 5.343], [2.543, 2.884, 9.704], [8.967, 0.831, 7.022], [3.543, 7.147, 12.366], [6.322, 8.44, 10.693], [3.218, 3.443, 11.111], [7.81, 8.662, 6.639], [7.625, 8.585, 8.272], [8.309, 6.887, 10.527], [3.049, 6.43, 11.041], [6.784, 9.354, 9.424], [8.011, 5.58, 8.066], [2.859, 3.557, 5.605], [8.404, 7.239, 6.111], [7.481, 7.72, 11.652], [5.014, 1.647, 7.08], [8.403, 8.943, 12.196], [7.318, 4.923, 14.912], [6.356, 9.006, 6.007], [0.539, 3.223, 7.802], [4.599, 8.04, 7.806], [6.025, 2.496, 11.063], [9.305, 4.651, 10.336], [7.067, 0.287, 13.735], [5.016, 5.669, 5.757], [3.93, 6.607, 8.232], [7.895, 10.386, 10.041], [1.21, 7.466, 9.027], [2.56, 4.903, 11.388], [9.648, 1.973, 6.073], [4.716, 5.544, 7.334], [7.435, 3.128, 11.651], [10.43, 6.488, 8.79], [6.643, 5.344, 5.673], [5.637, 10.237, 8.596], [2.336, 6.854, 7.99], [2.965, 3.714, 7.216], [6.07, 1.26, 8.227], [4.968, 6.09, 14.498], [5.542, 0.641, 13.392], [10.417, 3.417, 6.283], [4.815, 8.59, 6.277], [0.159, 1.173, 12.361], [9.85, 0.458, 8.316], [10.466, 0.397, 10.912], [4.883, 1.932, 14.132], [6.824, 7.328, 15.881], [1.716, 7.193, 10.57], [3.967, 4.629, 5.01], [7.546, 1.38, 7.58], [0.984, 8.976, 8.882], [8.421, 9.98, 13.444], [3.644, 0.997, 6.492], [3.87, 9.921, 6.062], [9.304, 4.615, 6.053], [4.835, 3.594, 11.139], [1.226, 3.705, 5.301], [9.005, 5.943, 9.377], [6.545, 6.316, 14.518], [8.76, 9.914, 6.234], [3.258, 1.998, 5.245], [9.3, 0.639, 9.829], [4.711, 9.862, 13.975], [6.082, 2.232, 9.48], [7.033, 6.916, 13.019], [10.222, 2.784, 12.022], [2.073, 2.758, 8.168], [2.795, 2.611, 12.379], [3.085, 9.205, 20.168], [8.29, 3.918, 16.511], [8.139, 7.862, 18.312], [1.333, 8.091, 20.454], [1.375, 7.824, 18.402], [1.221, 0.255, 17.656], [1.154, 2.794, 14.42], [9.446, 0.69, 13.281], [9.99, 5.19, 16.192], [4.562, 0.192, 17.736], [10.099, 7.989, 16.586], [2.913, 1.402, 17.708], [3.191, 6.77, 17.88], [6.556, 10.176, 16.464], [10.084, 0.178, 21.557], [8.332, 4.275, 21.983], [4.831, 4.275, 21.99], [1.5, 0.537, 13.011], [8.335, 1.469, 21.932], [1.336, 9.529, 21.981], [1.582, 8.18, 14.193], [4.932, 7.938, 18.335], [1.662, 5.484, 17.48], [10.083, 9.205, 20.168], [8.332, 9.527, 21.983], [4.833, 6.718, 21.933], [3.085, 5.425, 21.559], [10.08, 1.428, 19.972], [3.085, 0.174, 21.56], [1.33, 6.719, 21.926], [8.247, 2.534, 18.31], [1.329, 1.471, 21.929], [10.139, 1.518, 17.885], [10.276, 6.453, 17.769], [9.921, 2.704, 16.298], [6.584, 0.176, 21.559], [3.086, 3.955, 20.168], [8.332, 2.84, 20.457], [8.974, 10.446, 17.591], [6.579, 3.956, 20.169], [3.085, 1.428, 19.977], [4.834, 9.526, 21.986], [1.197, 3.966, 16.05], [6.578, 6.679, 19.977], [3.01, 2.815, 16.208], [6.581, 9.207, 20.167], [1.319, 2.766, 18.292], [10.083, 6.677, 19.973], [8.332, 8.091, 20.457], [6.582, 5.424, 21.561], [2.757, 1.709, 14.242], [1.981, 5.241, 14.63], [8.217, 8.955, 16.571], [3.445, 7.882, 16.132], [4.607, 9.573, 16.045], [1.336, 4.277, 21.983], [3.084, 6.678, 19.975], [4.837, 1.469, 21.935], [4.813, 2.566, 18.368], [8.335, 6.716, 21.927], [3.031, 6.841, 14.28], [6.447, 6.535, 17.898], [10.084, 3.953, 20.168], [4.833, 8.088, 20.458], [1.335, 2.839, 20.455], [10.084, 5.425, 21.556], [6.586, 2.75, 16.341], [6.385, 1.392, 17.796], [8.871, 9.073, 14.679], [4.832, 2.838, 20.46], [6.582, 1.43, 19.975], [4.646, 3.744, 16.956], [4.766, 5.488, 17.554], [2.968, 0.246, 15.748], [10.356, 7.794, 14.694], [1.402, 4.047, 13.014], [1.834, 9.138, 12.636], [1.636, 9.272, 15.77], [0.197, 9.279, 18.034], [8.087, 5.311, 17.895], [8.953, 2.202, 9.821], [1.162, 10.389, 8.036], [6.042, 3.359, 14.616]]}, "structure_after_r2SCAN": {"cell_angstrom": [10.5, 10.5, 27.0], "elements": "O Si O Si O O O Si O O Si Si O O Si Si O Si O Si O O O O O O Si O O Si Si O Si O O O O O O O O O Si O Si Si Si Si O O O O O O O O Si Si O O O O Si Si O O Si O O O O Si O O Hf O Hf O O O O O O O Hf Hf O Hf O O O O O O O O O O O Hf O Hf O O O Hf Hf O Hf O Hf O O O O Hf O O O O O Hf Hf Hf O Hf O Hf O O O O O Hf Hf O Hf Hf Hf O Hf O Hf O Li O O Li Li Li Li Li O O Li Li", "tags": "100110101110011100010110001110011100100000011001011110001000101100111110121121111111111222122111222222212111222122212121222111112221211222211122111111111111", "positions_angstrom": [[5.504, 1.07, 11.77], [8.084, 5.656, 6.438], [2.458, 1.23, 7.634], [8.912, 3.249, 11.002], [4.147, 6.318, 9.806], [4.621, 7.228, 5.343], [2.534, 2.873, 9.696], [8.967, 0.831, 7.022], [3.56, 7.177, 12.321], [6.241, 8.441, 10.614], [3.166, 3.456, 11.109], [7.81, 8.662, 6.639], [7.625, 8.585, 8.272], [8.266, 6.908, 10.507], [3.056, 6.446, 11.014], [6.774, 9.367, 9.401], [8.011, 5.58, 8.066], [2.859, 3.557, 5.605], [8.404, 7.239, 6.111], [7.376, 7.742, 11.589], [5.014, 1.647, 7.08], [8.288, 8.982, 12.102], [7.188, 5.069, 14.77], [6.356, 9.006, 6.007], [0.539, 3.223, 7.802], [4.599, 8.04, 7.806], [5.961, 2.468, 11.06], [9.252, 4.666, 10.345], [6.993, 0.365, 13.682], [5.016, 5.669, 5.757], [3.93, 6.607, 8.232], [7.863, 10.42, 10.012], [1.207, 7.466, 9.018], [2.532, 4.931, 11.329], [9.648, 1.973, 6.073], [4.716, 5.544, 7.334], [7.382, 3.095, 11.625], [10.43, 6.488, 8.79], [6.643, 5.344, 5.673], [5.637, 10.237, 8.596], [2.336, 6.854, 7.99], [2.965, 3.714, 7.216], [6.07, 1.26, 8.227], [4.765, 5.94, 14.403], [5.44, 0.65, 13.384], [10.417, 3.417, 6.283], [4.815, 8.59, 6.277], [0.119, 1.187, 12.371], [9.85, 0.458, 8.316], [10.427, 0.414, 10.907], [4.754, 1.961, 14.058], [6.468, 7.466, 15.72], [1.725, 7.227, 10.557], [3.967, 4.629, 5.01], [7.546, 1.38, 7.58], [0.984, 8.976, 8.882], [8.308, 10.01, 13.354], [3.644, 0.997, 6.492], [3.87, 9.921, 6.062], [9.304, 4.615, 6.053], [4.783, 3.578, 11.176], [1.226, 3.705, 5.301], [8.99, 5.958, 9.378], [6.303, 6.386, 14.396], [8.76, 9.914, 6.234], [3.258, 1.998, 5.245], [9.275, 0.664, 9.818], [4.644, 9.878, 14.012], [6.034, 2.245, 9.468], [6.811, 6.985, 12.921], [10.157, 2.786, 11.996], [2.073, 2.758, 8.168], [2.642, 2.651, 12.353], [2.791, 9.396, 19.992], [8.055, 4.029, 16.35], [7.778, 8.062, 18.157], [1.039, 8.282, 20.277], [1.118, 7.938, 18.228], [1.015, 0.417, 17.622], [0.95, 2.702, 14.335], [9.39, 0.676, 13.254], [9.784, 5.237, 16.05], [4.346, 0.344, 17.684], [9.812, 7.996, 16.444], [2.692, 1.525, 17.591], [2.9, 6.878, 17.708], [6.345, 10.34, 16.403], [9.79, 0.369, 21.38], [8.038, 4.466, 21.806], [4.537, 4.466, 21.814], [1.454, 0.483, 12.968], [8.041, 1.66, 21.755], [1.041, 9.72, 21.804], [1.324, 8.066, 13.892], [4.646, 8.159, 18.06], [1.439, 5.581, 17.287], [9.788, 9.396, 19.991], [8.038, 9.718, 21.806], [4.538, 6.909, 21.756], [2.79, 5.616, 21.382], [9.786, 1.619, 19.795], [2.791, 0.365, 21.383], [1.036, 6.91, 21.749], [7.985, 2.667, 18.135], [1.035, 1.662, 21.752], [9.893, 1.627, 17.724], [10.055, 6.508, 17.619], [9.631, 2.759, 16.102], [6.289, 0.367, 21.382], [2.792, 4.146, 19.991], [8.037, 3.031, 20.28], [8.871, 10.511, 17.329], [6.285, 4.147, 19.993], [2.791, 1.619, 19.8], [4.54, 9.717, 21.809], [0.944, 3.968, 15.907], [6.284, 6.87, 19.8], [2.826, 2.89, 16.052], [6.286, 9.398, 19.99], [1.038, 2.951, 18.07], [9.789, 6.868, 19.796], [8.038, 8.282, 20.28], [6.288, 5.615, 21.384], [2.645, 1.717, 14.201], [1.764, 5.197, 14.458], [7.963, 9.066, 16.416], [3.15, 7.904, 15.914], [4.434, 9.576, 16.109], [1.042, 4.468, 21.806], [2.79, 6.87, 19.798], [4.542, 1.66, 21.758], [4.524, 2.752, 18.212], [8.04, 6.907, 21.75], [2.818, 6.804, 14.149], [6.194, 6.664, 17.743], [9.79, 4.144, 19.991], [4.539, 8.279, 20.281], [1.041, 3.03, 20.279], [9.79, 5.616, 21.379], [6.279, 2.968, 16.201], [6.099, 1.594, 17.642], [8.679, 9.03, 14.549], [4.538, 3.029, 20.283], [6.288, 1.621, 19.798], [4.404, 3.905, 16.775], [4.508, 5.625, 17.495], [2.794, 0.254, 15.697], [10.107, 7.707, 14.552], [1.221, 3.994, 12.935], [1.585, 9.049, 12.316], [1.556, 9.277, 15.3], [0.027, 9.38, 17.68], [7.855, 5.479, 17.712], [8.93, 2.228, 9.778], [1.163, 10.415, 8.079], [5.7, 3.602, 14.474]]}, "run_times": ["melt and quench of 2 cells with the learned potential PET-MAD, 64 runs (156 atoms): 1,979 to 5,468 s each on 4 vCPUs (AMD EPYC, Intel Xeon).", "r²SCAN relaxation, 126 runs (156 atoms): 79 to 797 s each on 16 vCPUs (AMD EPYC, Intel Xeon).", "HSE06 single point, 4 runs (156 atoms): 360 to 636 s each on 16 vCPUs (AMD EPYC, Intel Xeon)."]}